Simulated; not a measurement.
{"formula": "In4AsP3", "space_group": "P-43m", "property": "point defect", "of": {"defect": "Si on P's site"}, "method": {"name": "r²SCAN+rVV10 supercell at one k-point, searched from several starting structures in PBEsol, corrected for its size, and set against HSE06's band edges", "program": "VASP 6.6.1, with our DFT code for the band edges and the permittivity, and pydefect 0.10.1 for the correction", "known_error": "Twenty-four acceptors' levels were 0.26 eV from measured ones on average, and mostly too deep; formation energies were 0.5 eV off for Schottky and Frenkel pairs, nearly all in halides, and a like calculation of neutral oxygen vacancies was 0.8 eV off."}, "notes": ["Charges from +1 to −3 were calculated, in a supercell of 48 atoms whose images lie 10.3 Å apart. There, at one mean-value k-point, away from Γ, VASP relaxed twelve defect structures with PBEsol, and then, with r²SCAN+rVV10, the best at each charge that the defect held. A relaxation stops, often at its first step in the second functional, once it is predicted to gain under 4 meV more in the first or 8 meV in the second, and that gain is counted. One that runs out of steps may have up to 50 meV left. The size correction (after Kumagai and Oba) uses a static permittivity of 13.1."], "caution": "Some of these results are doubtful; see the notes after them.", "structure": {"cell": {"a": 5.934}, "sites": [["In", "4e", 0.2539, 0.2539, 0.2539], ["As", "1a", 0, 0, 0], ["P", "3c", 0, 0.5, 0.5]], "relaxed_in": "r²SCAN+rVV10", "starting_structure": "an ordered model of a disordered alloy, made by putting other elements into a structure from the Materials Project or the Crystallography Open Database and relaxing it with the learned potential PET-OMat"}, "values": {"host_band_gap_eV": 1.14, "stable_charges": [0, -1], "transition_levels": [{"charges": "0/-1", "above_valence_band_eV": 0.12, "below_conduction_band_eV": 1.02}], "formation_energy_with_fermi_level_at_valence_band_top_eV": {"+1": 1.78, "0": 1.44, "-1": 1.55}, "formation_energy_with_fermi_level_in_mid_gap_eV": 0.98, "growth_for_these_energies": {"favours_the_defect": "most", "chemical_potentials_from_elements_at_0_K_eV": {"Si": 0.0, "P": -0.7}, "in_equilibrium_with": ["elemental In", "elemental Si", "solid InAs from the Materials Project"]}, "unpaired_electrons": {"0": 1, "-1": 0}}, "ground_state": {"method": "r²SCAN+rVV10", "program": "our DFT code", "energy_above_hull_meV_per_atom": 4, "magnetic_order": "none"}, "notes_on_the_results": {"notes": ["Aligned by the mean electrostatic potential, HSE06's valence-band top lies 0.21 eV below r²SCAN+rVV10's, and its conduction-band bottom 0.13 eV above r²SCAN+rVV10's, whose gap is 0.81 eV with the supercell's settings. Unless it is said below, a deep level stays put while those edges move, so its depth changes by that edge's shift.", "With r²SCAN+rVV10, VASP also ran the states that are stable or nearly so in a larger supercell, of 96 atoms whose images lie 14.5 Å apart, but at a charge of 0, a carrier that was held in the first cell didn't stay localised there. So they all keep the first cell's energies, of which that state's is less sure than usual.", "No positive state was found to be stable in the gap (though the crossing (+1/0) lies only 0.35 eV inside the valence band).", "At a charge of −1, it has 4 In at 2.54 Å, where P had 4 In at 2.56 Å. At a charge of 0, with one unpaired electron and 47% of the atoms' spin on one Si, one As and one In, it has 4 In at 2.55 to 2.63 Å, where P had 4 In at 2.56 Å.", "These energies put the crystal 4 meV per atom above its competing phases of other formulas, which is within the functional's error, so it is taken as level with them, which narrows the chemical potentials' range or fixes them.", "At a charge of +1, where it isn't stable, the last carriers may be the band's own, which only so small a cell holds near the defect. Only the nearest neighbours are listed, so longer bonds may be left out.", "The remaining notes are on the crystal's structure and ground state.", "At its size, the gap in r²SCAN+rVV10 is typically 20 to 40% too narrow, by our tests, and can be under half the real one."]}, "run_times": {"this_property": ["Our DFT code, r²SCAN single point, 2 runs (8 atoms): 5 s (54 k-points) and 9 s (256 k-points) on 4 vCPUs (AMD EPYC).", "Our DFT code, r²SCAN single point with band energies, 3 runs (8 atoms): from 7 s (108 k-points, bands at 3 k-points) to 14 s (108 k-points, bands at 51 k-points) on 4 vCPUs (AMD EPYC), summing to 28 s.", "Our DFT code, HSE06 single point (8 atoms, 5×5×5 k-mesh): 20 s on 16 vCPUs (AMD EPYC).", "Our DFT code, r²SCAN DFPT Γ-point phonons, permittivity and Born charges with their ground state (8 atoms, 108 k-points, 108-point k-mesh for the density and further k-points of its own for the field's response): 34 s on 16 vCPUs (AMD EPYC).", "pydefect, finite-size charge corrections, 13 runs: 2 to 3 s each on 4 vCPUs, summing to 31 s.", "Its runs, timed or not, include those on the perfect crystal, and any on an element, but not those behind its hull of competing phases."]}}